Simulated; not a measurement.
{"formula": "NaCuZr2F11", "space_group": "P-1", "property": "effective masses", "method": {"name": "r²SCAN without spin–orbit coupling or phonons, as the bare bands' conductivity masses, averaged over each edge's carriers at 300 K", "program": "The DFT code and BoltzTraP2 26.3.1", "known_error": "We have no test on magnets or on bands as narrow as its electrons' and holes', whose masses depend strongly on the functional, and whose real carriers often hop as small polarons."}, "notes": ["A carrier's mass is the harmonic mean over directions.", "The distance to the next band is the least at one k-point, among the states within 0.1 eV of the edge.", "A density-of-states mass is that of one band with both spins which would hold as many carriers.", "The moments are held in their order, which a real crystal may have lost at 300 K. Another order, even of nearly the same energy, can halve or double a heavy mass.", "Values are capped at 50 mₑ. A heavier mass is only rough, and the interpolation's noise can make it far too light.", "Coordinates of k are in the reciprocal axes of the conventional cell.", "The remaining notes are on the crystal's structure and ground state.", "r²SCAN can choose the wrong magnetic order, or give one to a crystal that really has none."], "caution": "Some of these results are doubtful; see the notes after them.", "structure": {"cell": {"a": 5.426, "b": 5.776, "c": 7.657, "alpha": 110.5, "beta": 96.31, "gamma": 106.27}, "sites": [["Na", "1a", 0, 0, 0], ["Cu", "1g", 0, 0.5, 0.5], ["Zr", "2i", 0.4853, 0.2679, 0.7636], ["F", "1f", 0.5, 0, 0.5], ["F", "2i", 0.1997, 0.9326, 0.7226], ["F", "2i", 0.2013, 0.3802, 0.6512], ["F", "2i", 0.2542, 0.5098, 0.3481], ["F", "2i", 0.2247, 0.8011, 0.1145], ["F", "2i", 0.3612, 0.3316, 0.0294]], "relaxed_in": "r²SCAN", "starting_structure": "a calculated one from the Materials Project"}, "values": {"electron_mass_mₑ": 49, "electron_masses_by_direction_mₑ": {"at 5° from a": 20, "at 18° from c": "over 50", "at 14° from the normal to the ac plane": "over 50"}, "electron_density_of_states_mass_mₑ": 14, "effective_density_of_conduction_states_at_300_K_per_cm3": 1.3e+21, "conduction_bottom_at": "zone-boundary point k = (0, 0.5, 0)", "distance_to_the_next_conduction_band_of_its_spin_eV": 2.98, "distance_to_the_conduction_bottom_of_the_other_spin_eV": 3.05, "hole_mass_mₑ": 26, "hole_masses_by_direction_mₑ": {"along [110]": 8.8, "at 14° from [1−1−1]": "over 50", "at 2° from [101]": "over 50"}, "hole_density_of_states_mass_mₑ": 16, "effective_density_of_valence_states_at_300_K_per_cm3": 1.7e+21, "valence_top_at": "zone-boundary point k = (0, 0, 0.5)", "distance_to_the_next_valence_band_of_its_spin_eV": 0.78, "distance_to_the_valence_top_of_the_other_spin_eV": 0.82}, "ground_state": {"method": "r²SCAN", "program": "dft", "energy_above_hull_meV_per_atom": 13, "magnetic_order": "ferromagnetic", "kind_of_order_is_decided_in_this_method": false}, "notes_on_the_results": {"notes": ["Electrons, whose edge lies at the zone-boundary point k = (0, 0.5, 0): 20.1 mₑ at 5° from a, 120 at 18° from c and 300 at 14° from the normal to the ac plane, with a harmonic mean of 48.8. Their density-of-states mass, that of one band with both spins which would hold as many carriers as all their valleys do, is 13.6 mₑ. At the edge's own wavevector, the next band of its spin lies 3.27 eV higher. Among the states within 0.1 eV of the edge, that vertical distance falls to about 2.98 eV. The other spin's edge lies about 3.05 eV higher.", "Holes, whose edge lies at the zone-boundary point k = (0, 0, 0.5): 8.77 mₑ along [110], 470 at 14° from [1−1−1] and 1100 at 2° from [101], with a harmonic mean of 25.6. Their density-of-states mass, that of one band with both spins which would hold as many carriers as all their valleys do, is 16.4 mₑ. At the edge's own wavevector, the next band of its spin lies 0.91 eV lower. Among the states within 0.1 eV of the edge, that vertical distance falls to about 0.78 eV. The other spin's edge lies about 0.82 eV lower.", "The gap of these bands, 1.57 eV, is well under HSE06's, 5.08, but HSE06 can overstate the gaps of such compounds, so either may be the nearer.", "The remaining notes are on the crystal's structure and ground state.", "The magnetic order is undecided, since the lowest states are too close to rank with confidence.", "Without a U, the gap in r²SCAN of a compound with moments on an open d shell can be several times too narrow."]}, "run_times": {"this_property": ["r²SCAN single point with band energies, 4 runs (15 atoms, 240 k-points, spin-polarised): from 28 s (bands at 66 k-points) to 47 s (bands at 320 k-points) on 16 vCPUs (AMD EPYC), summing to 2.5 min.", "BoltzTraP2, band interpolation and Boltzmann transport (15 atoms, 2 bands, 162 irreducible k-points): 3 s on 4 vCPUs (AMD EPYC).", "Together these used 40 vCPU-minutes."]}}